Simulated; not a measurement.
{"formula": "ZrFe6Ge6", "space_group": "Immm", "property": "relaxed structure and formation energy", "method": {"name": "r²SCAN", "program": "dft", "known_error": "On magnetic metals in our tests, it missed measured formation enthalpies by 0.08 eV per atom and volumes by 2% on average. Its competing phases and elements may have used any of our builds. Put on one zero, their energies agreed within 0.13 meV per atom in nine of ten, but about one magnetic run in fifty ended in another state."}, "notes": ["A learned potential took the relaxation's first steps, and DFT finished it. No distortion of lower symmetry was looked for, except any that an order of spins or orbitals brings, so the crystal may be unstable against one.", "The hull is built from a list of measured and predicted phases of these elements, in the same method. Most of those were relaxed by a learned potential and then loosely by DFT, which in a few left the potential's cell as it was.", "In our tests the cohesive energies of 22 transition metals missed by 0.4 eV per atom on average, and a compound carries its elements' errors in proportion.", "The states at the Fermi level are averaged over about 0.1 eV.", "A label such as Fe1 counts that element's sites, in the structure's order.", "The formation energy is relative to ω-Zr (lower in r²SCAN than its usual form), ferromagnetic bcc Fe and diamond Ge.", "r²SCAN puts the magnetic metals Cr, Fe and Co too low in energy beside many of their compounds, so one that has been made can seem unstable, most of all where that element is among its competing phases. In our tests, the formation energies of CoSb, Co₂P, Zr₂Co, HfCo₂, FeGe, FeSi and Cr₃Si lay about 0.1 to 0.2 eV per atom above measured ones, but those of Pt's alloys with Cr or Fe (CrPt₃, FePt, FePt₃ and Fe₃Pt) lay about as far below.", "r²SCAN can give a metal moments that are too large, or that the real one lacks, and can choose the wrong order."], "values": {"formation_energy_eV_per_atom": -0.19, "energy_above_hull_meV_per_atom": 17, "cohesive_energy_eV_per_atom": 4.57, "band_gap_eV": 0.0, "states_at_fermi_level_per_eV_per_atom": 0.36, "unenhanced_sommerfeld_coefficient_mJ_per_K2_per_mol_of_atoms": 0.85, "density_g_per_cm3": 7.92, "volume_Å3_per_atom": 13.91, "magnetic_order": "antiferromagnetic", "kind_of_order_is_decided_in_this_method": true, "net_moment_μB_per_formula_unit": 0.0, "dimensions_of_bonding": 3, "is_polar": false, "nearest_neighbours_Å": {"Fe–Ge": 2.48, "Ge–Ge": 2.56, "Zr–Ge": 2.77}, "neighbours": {"Zr": "8 Ge (2 at 2.77 and 6 at 2.91 Å) and 12 Fe (8 at 3.25 and 4 at 3.27 Å)", "Fe1": "6 Ge (2 at 2.48, 2 at 2.50 and 2 at 2.64 Å), 4 Fe at 2.54 Å and 2 Zr at 3.27 Å [distorted icosahedron]", "Fe2": "6 Ge (2 at 2.49, 2 at 2.51 and 2 at 2.65 Å), 4 Fe at 2.54 Å and 2 Zr at 3.25 Å [distorted icosahedron]", "Ge1": "1 Ge at 2.56 Å, 6 Fe (2 at 2.64 and 4 at 2.65 Å) and 1 Zr at 2.77 Å", "Ge2": "6 Fe (2 at 2.48 and 4 at 2.49 Å), 1 Zr at 2.91 Å and 3 Ge (2 at 2.94 and 1 at 2.98 Å)", "Ge3": "6 Fe (2 at 2.50 and 4 at 2.51 Å), 3 Ge (1 at 2.84 and 2 at 2.94 Å) and 2 Zr at 2.91 Å"}, "lowest_mixture_of_other_formulas": [{"formula": "Fe3Ge", "space_group": "Pm-3m", "share_of_atoms": 0.615, "formation_energy_eV_per_atom": -0.075, "structure_is_from": "the Materials Project"}, {"formula": "ZrGe2", "space_group": "Cmcm", "share_of_atoms": 0.231, "formation_energy_eV_per_atom": -0.625, "structure_is_from": "the Materials Project"}, {"formula": "Ge", "share_of_atoms": 0.154}], "energy_above_that_mixture_meV_per_atom": 1}, "measured": ["Measured on ZrFe6Ge6 (P6/mmm): volume 13.59 Å³/atom (diffraction)."], "structure": {"cell": {"a": 5.084, "b": 8.09, "c": 8.792}, "sites": [["Zr", "2a", 0, 0, 0], ["Fe", "4h", 0, 0.2455, 0.5], ["Fe", "8k", 0.25, 0.25, 0.25], ["Ge", "4g", 0, 0.3419, 0], ["Ge", "4i", 0, 0, 0.3305], ["Ge", "4j", 0.5, 0, 0.1618]], "relaxed_in": "r²SCAN", "before_relaxation": {"source": "a calculated one from the Alexandria database", "space_group": "Immm", "cell": {"a": 5.085, "b": 8.071, "c": 8.759}, "sites": [["Zr", "2a", 0, 0, 0], ["Fe", "4h", 0, 0.2458, 0.5], ["Fe", "8k", 0.25, 0.25, 0.25], ["Ge", "4g", 0, 0.3445, 0], ["Ge", "4i", 0, 0, 0.3326], ["Ge", "4j", 0.5, 0, 0.1632]]}}, "notes_on_the_results": {"notes": ["The crystal lies 17 meV per atom above another structure of this formula, one from the Materials Project in space group P6/mmm. That structure has a formation energy of −0.206 eV per atom and 13.9 Å³ per atom, and is listed with 13 atoms in its primitive cell. On its own mesh of k-points, that structure's gap is zero in r²SCAN. The Materials Project or the COD lists a sample in that space group."]}, "run_times": {"relaxation_and_ground_state": ["The learned potential PET-OMat, first guess at the structure, which DFT may not use (13 atoms): 10 s on 4 vCPUs (AMD EPYC).", "r²SCAN single point, 5 runs (13 atoms): from 11 s (180 k-points, light settings) to 32 s (180 k-points, spin-polarised, light settings) on 4 vCPUs, summing to 1.9 min.", "r²SCAN single point, 17 runs (spin-polarised): from 13 s (13 atoms, 180 k-points, light settings) to 59 s (26 atoms, 90 k-points, light settings) on 16 vCPUs, summing to 7.4 min.", "r²SCAN relaxation, 4 runs (spin-polarised): from 25 s (13 atoms, 256 k-points, 6 steps) to 42 s (26 atoms, 120 k-points, 5 steps) on 16 vCPUs (AMD EPYC), summing to 2.3 min.", "r²SCAN single point with band energies (26 atoms, 250 k-points, bands at 137 k-points, spin-polarised): 1.8 min on 16 vCPUs (Intel Xeon).", "Together these used 3.2 vCPU-hours."]}}